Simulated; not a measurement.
{"what": "Modifying a surface, as before an etch: NH₂ replaced by Br, on GaN(0001), with NH₂ on three in four of the top Ga atoms and NH₃ on the rest", "coverage": "3 exchanges in the cell, which is 2.9 per nm², or 1/4 for each (1×1) cell of the unreconstructed face", "series": "The coverage changes, through 1, 3, 6 and 9 in the cell.", "method": "Plane-wave PAW DFT in our DFT code, with a smooth cutoff centred on 570 eV, a Γ-centred 2×2 mesh, a dipole correction, and Gaussian smearing of 0.02 eV, extrapolated to zero. Slabs and gases were relaxed in r²SCAN+rVV10. RPBE, rev-vdW-DF2 and HSE06 are single points on the r²SCAN+rVV10 structures and lattice, and of those only rev-vdW-DF2 has dispersion. The cell keeps the untreated lattice, so a modified layer can be strained. Energies have no zero-point, thermal or spin–orbit terms, and none is a barrier. Each slab's energy had a search for lower electronic states, spin-polarised ones included (a lighter one in HSE06). Each gas is the lowest of a few shapes, in each functional's own lowest spin, which needn't be the measured ground state.", "starting_surface": "Ga₄₈H₃₆N₆₀, over 104.9 Å². The slab was cut from the bulk crystal, with 4 bilayers, and H on three in four of the back's N atoms, which fills its bands. The lowest 2 bilayers and those H are held. The best arrangements from annealing with the learned potential PET-MAD-S were at most 0.01 eV lower in DFT. The slab is undoped, so the field of the crystal's spontaneous polarisation isn't screened by carriers.", "search": "Basin hopping with short anneals, on the learned potentials PET-MAD-XS and PET-MAD-S (1.6), which have no spin, tried 5,999 structures, with the added atoms on the surface, in its bonds and beneath it. The lowest structures on like materials, at a lower coverage (repeated at other sites), at a neighbouring coverage (after a further search) and with other added elements were also tried here, first on a learned potential. The structure shown was missed by this coverage's own search, and found by a further search from a neighbouring coverage's lowest. The surface's own atoms could move, but none was added or lost beyond the exchange, which fixes only the net composition. A structure didn't count if a molecule had come off (but for a hydride that hydrogen bonds hold), if two like added atoms had bonded, if one lay among the held atoms, or if it stood over 6 Å above the starting top. DFT calculated 20 of them and relaxed 20, with PET-MAD-S choosing the optimiser's steps. The lowest in this cell needn't be the real surface's form, nor one that it can reach.", "known_errors": "This surface's values haven't been checked against measurements. On elemental metals, r²SCAN+rVV10 overbound 14 measured adatoms by a mean 12% of their bonds (0.41 eV), and RPBE erred by 5%. Against nine measured enthalpies of reactions among main-group gases, the bare electronic energies were off by a mean 2% (0.16 eV) in r²SCAN+rVV10, 8% in RPBE, 5% in rev-vdW-DF2 and 2% in HSE06. Against four of tungsten's fluorides, which also lack spin–orbit coupling, r²SCAN+rVV10 overbound by a mean 7% (0.9 eV). Removal energies haven't been checked against measurements, and aren't etch rates. They can jump by several eV between coverages, with how well the hole heals. Of about 1,600 whose remaining atoms another calculation also reached, a fifth were over 10% lower with the rest in its lowest known form. RPBE's removal energies can be far below the others'. In one test each on Si, TiN and HfO₂, relaxing the slabs in RPBE at its own volume raised them by 1, 5 and 19% (up to 0.65 eV), which closed under a fifth of that difference. A second search, twice as hard and from another seed, ended over 0.05 eV a cell above or below the first in 3 of 78 plain overlayers, and in 33 of 76 rebuilt layers. Those 33 differed by a median 3% of the mean reaction energy (0.04 eV), and four by over 10%. On the same structures and one k-point, VASP differed from our DFT code by a mean 0.7% in both 173 reaction energies (0.01 eV) and 100 removal energies (0.03 eV). Lower structures can still have been missed. A rebuilt layer's shift of levels depends on the structure that its search ended in, which all the methods share. In 76 such layers a second search moved it by a mean 22% (0.24 eV) in r²SCAN+rVV10, and by up to 2 eV, with a change of sign. It moved 78 plain overlayers' shifts by a mean 4%, and seven of those by 0.05 to 0.5 eV.", "lowest_structure_in_r²SCAN+rVV10": "Back bonds broken in the cell, besides those of the atoms that were exchanged: 3. Added atoms that lie beneath a neighbour: 0. Atoms other than H, N, O, S and halogens that lie over 1.2 Å from the starting places that they best match: 1 Ga (up to 5.6 Å; 1 lifted by over 1.5 Å, and at most 2.7). New bonds to the starting surface's terminal groups aren't counted, though those can take part. The starting surface had 2 NH₃ more.", "reaction_energies_eV (negative is downhill)": [{"reaction": "NH₂(surface) + HBr(g) → Br(surface) + NH₃(g)", "mean_from_the_starting_surface": {"r²SCAN+rVV10": -1.11, "RPBE": -1.21, "rev-vdW-DF2": -1.08, "HSE06": -1.2}, "methods_on_its_sign": "they agree", "mean_from_1_to_3_in_the_cell": {"r²SCAN+rVV10": -1.03, "RPBE": -1.26, "rev-vdW-DF2": -1.0, "HSE06": -1.17}}, {"reaction": "NH₂(surface) + 1/2 Br₂(g) → Br(surface) + 1/2 N₂(g) + H₂(g)", "mean_from_the_starting_surface": {"r²SCAN+rVV10": -0.64, "RPBE": -0.88, "rev-vdW-DF2": -0.68, "HSE06": -0.63}, "methods_on_its_sign": "they agree"}], "taking_off_an_atom": {"about": "The energy to take one atom of the surface into the gas, alone or with ligands from within 5 Å. PET-MAD-S ranked up to 12 unlike atoms that have enough within that reach, mostly with only their own and the nearest others, and DFT relaxed what the easiest of those left behind. That had no further search, so each value is an upper bound on its reaction's energy in this cell. A lone atom was taken from a modified site. Bonds and moves are net changes, since a like atom can drop into the hole. Only these products were tried.", "from_this_surface": [{"leaves_as": "GaBr₃(g)", "its_unpaired_electrons_in_r²SCAN+rVV10": 0, "energy_eV": {"r²SCAN+rVV10": 6.2, "RPBE": 3.47, "rev-vdW-DF2": 5.45, "HSE06": 5.16}, "methods_on_the_sign": "they agree", "bonds_cut": {"Ga–N": 3, "Ga–Br": 2}, "net_bonds_gained_by_the_rest": {"Ga–N": 1}, "its_ligands": "It had 1 of its 3 ligands, and took 2 from other atoms.", "atoms_tried": 1, "largest_move_of_the_rest_Å": 1.73}]}, "the_modified_layer": {"about": "All in r²SCAN+rVV10, as means over each group. For the surface's own atoms, two numbers are the values before and after the modification. Bonds are judged by distance. A back bond joins two of the starting surface's atoms, other than H and terminal groups, and counts as broken once it's 25% longer or another atom has gone into it. ICOHP (more negative for a stronger covalent bond, and not a bond energy) and the bond order ICOBI come from our DFT code's own, still provisional projection, and compare only between bonds of the same elements. Bader's charges are left out where their basins are in doubt. Löwdin's depend on the projection, and show only trends.", "added_atoms": [{"atoms": "3 Br, bonded to 1 Ga", "height_over_those_Å": 2.39, "Bader_charge_e": -0.6, "Löwdin_charge_e": -0.27, "Br–Ga": {"length_Å": 2.389, "range_Å": [2.29, 2.45], "ICOHP_eV": -5.61, "ICOBI": 0.78}}], "lowest_and_highest_added_atom_over_the_starting_top_Å": [-0.08, 2.53], "mean_distance_to_the_nearest_like_added_atom_Å": {"Br": 4.66}, "the_surface's_atoms": [{"atoms": "2 Ga, bonded to 1 Br of the added atoms", "rise_Å": -0.06, "Bader_charge_e": [1.67, 1.61], "change_of_Löwdin_charge_e": -0.09, "back_bonds_an_atom": {"before": 3.0, "kept": 3.0}, "kept_back_bonds": {"to": "N", "length_Å": [1.949, 1.923], "ICOHP_eV": [-5.62, -5.89], "ICOBI": [0.66, 0.709]}}, {"atoms": "1 lifted Ga, bonded to 1 Br of the added atoms", "rise_Å": 2.68, "Bader_charge_e": [1.67, 1.66], "change_of_Löwdin_charge_e": -0.02, "back_bonds_an_atom": {"before": 3.0, "kept": 0.0, "broken": 3.0}}], "broken_back_bonds_in_the_cell": 3}, "levels_eV": {"about": "The edges are the highest filled and lowest empty levels on the mesh, from the vacuum over the top face. The whole slab's are often states of its untreated back, so the upper half's take only levels with a third or more of their weight above about the starting slab's middle, and can jump by 1 eV or more as a level crosses that share. They are a thin slab's, which may be surface states, and aren't the bulk's ionisation energy or electron affinity.", "edges": {"r²SCAN+rVV10": {"before": {"whole_slab": [-5.29, -2.61], "upper_half": [-5.29, -1.78]}, "after": {"whole_slab": [-6.27, -3.82], "upper_half": [-6.27, -2.96]}}, "HSE06": {"before": {"whole_slab": [-5.84, -2.39], "upper_half": [-5.84, -1.61]}, "after": {"whole_slab": [-6.84, -3.62], "upper_half": [-6.84, -2.79]}}}, "rise_of_the_vacuum_level_over_the_held_atoms'_potential": {"r²SCAN+rVV10": 1.22, "RPBE": 1.19, "rev-vdW-DF2": 1.16, "HSE06": 1.23}}, "other_structures": {"others_that_r²SCAN+rVV10_relaxed_to_within_0.01_to_0.2_eV_a_cell": 4, "some_with_other_sites_or_bonds (which needn't be the next lowest)": [{"r²SCAN+rVV10_energy_above_this_one_eV_a_cell": 0.18, "added_atoms": "3 Br bonded to 1 Ga. Broken bonds of the surface's own: 0."}]}, "structure": {"about": "Relaxed in r²SCAN+rVV10, in Cartesian Å, and without its 81 deepest atoms.", "cell": [[11.006, 0.0, 0.0], [-5.503, 9.531, 0.0], [0.0, 0.0, 31.0]], "added": ["Br -0.02 0.16 16.36", "Br 4.47 4.87 13.78", "Br 1.96 9.41 13.75"], "others": ["Ga 0.02 0.10 14.07", "H -1.41 8.29 13.84", "H 6.90 5.83 13.81", "H 4.50 2.37 13.77", "H 2.22 2.60 13.77", "H 3.93 7.75 13.76", "H 4.97 0.83 13.74", "H 7.37 2.34 13.73", "H 6.82 3.84 13.73", "H 9.42 1.98 13.72", "H -0.12 4.29 13.65", "H -2.66 6.56 13.64", "H 0.11 7.86 13.63", "H 2.57 0.52 13.61", "H 1.99 4.16 13.60", "H -1.81 4.31 13.59", "H -0.91 5.79 13.57", "H 5.49 7.32 13.53", "H -3.51 8.47 13.51", "H 0.01 2.39 13.44", "N 7.55 3.26 13.33", "N 4.31 1.48 13.32", "N -0.83 7.65 13.31", "N 4.79 8.03 13.29", "N 1.61 3.27 13.29", "N -3.61 6.54 13.29", "N -3.72 9.46 13.29", "N -0.93 4.79 13.28", "N -0.73 1.67 13.27", "Ga 4.58 1.58 11.45", "Ga 7.33 3.20 11.44", "Ga -0.93 7.92 11.42", "Ga 1.86 3.14 11.41", "Ga 7.33 6.35 11.40", "Ga 7.36 0.05 11.33", "Ga 4.57 7.90 11.33", "Ga 4.53 4.82 11.33", "Ga -3.66 9.51 11.32", "Ga -0.90 1.60 11.32", "Ga -0.94 4.77 11.31", "H 1.51 7.26 11.03", "H 1.48 5.46 11.01", "N 6.42 1.61 10.77", "N 6.41 4.76 10.77", "N 3.68 3.17 10.75", "N 3.65 6.37 10.74", "N -1.81 9.51 10.74", "N 9.18 0.01 10.74", "N 0.94 1.58 10.72", "N 0.90 8.02 10.72", "N 9.17 3.18 10.72", "N -1.83 6.36 10.71", "N -4.58 7.94 10.71", "N 0.89 4.68 10.69"]}, "run_times": ["r²SCAN+rVV10 relaxation of the starting surface in our DFT code, with other functionals' single points (144 atoms): 469 s on 16 vCPUs (AMD EPYC).", "r²SCAN+rVV10 relaxations of a gas in our DFT code, with other functionals' single points, 6 runs (2 to 4 atoms): 29 to 321 s each on 8 vCPUs (AMD EPYC, Intel Xeon).", "relaxations with the treatment undone, on the learned potential PET-MAD-S (1.6): 240 s on 16 vCPUs (AMD EPYC 9755).", "HSE06 single points in our DFT code, from r²SCAN+rVV10's states, 2 runs (138 to 144 atoms): 39 to 97 s each on one H100.", "basin hopping on the learned potentials PET-MAD-XS and PET-MAD-S (1.6), 4 runs (138 atoms): 1,910 to 2,345 s each on 16 vCPUs (AMD EPYC, Intel Xeon).", "r²SCAN+rVV10 relaxations of a coverage's candidates in our DFT code, with other functionals' single points, 2 runs (138 atoms): 931 to 2,206 s each on 16 vCPUs (AMD EPYC, Intel Xeon 6975P-C).", "relaxations with a learned potential, and not DFT, 4 runs (138 atoms): 2 s each on one shared H100.", "r²SCAN+rVV10 relaxations of the surfaces that products leave behind, in our DFT code, with other functionals' single points (134 atoms): 660 s on 16 vCPUs (AMD EPYC)."]}